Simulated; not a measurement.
{"formula": "Ag4HfSe4", "space_group": "I-42m", "property": "electric field gradients and quadrupole couplings", "method": {"name": "r²SCAN+rVV10", "program": "dft", "known_error": "In our tests on 74 crystals, 83 quadrupole couplings of various elements lay typically 10% from the measured ones, and within 25% four times in five, though small ones can be far off."}, "notes": ["The gradients are for atoms at rest. Vzz is the tensor's principal value of largest size. A coupling is the size of eQVzz/h, for the isotope's tabulated quadrupole moment Q (Stone, IAEA, INDC(NDS)-0833, 2021). A site's number counts its element's sites in the structure's order.", "Spin–orbit coupling is left out, which can move the gradients at and beside Hf. In our tests it moved some heavy elements' by next to nothing, and Bi's in Bi₂Se₃ by over half.", "The remaining notes are on the crystal's structure and ground state.", "r²SCAN+rVV10 puts Cu's and Ag's filled d levels too high, so such a compound's gap is typically 0.6 to 1.1 eV too narrow, and can close."], "caution": "Some of these results are doubtful; see the notes after them.", "values": {"sites": {"Ag1": {"Vzz_1e21_V_per_m2": -3.27, "asymmetry": 0.07}, "Ag2": {"Vzz_1e21_V_per_m2": 0.87, "asymmetry": 0.81}, "Hf": {"Vzz_1e21_V_per_m2": 3.25, "asymmetry": 0.0, "Vzz_axis": "along c", "isotope": "177Hf", "quadrupole_coupling_size_MHz": 265, "highest_NQR_line_MHz": 56.8}, "Se": {"Vzz_1e21_V_per_m2": -3.37, "asymmetry": 0.13}}}, "structure": {"cell": {"a": 6.243, "c": 11.747}, "sites": [["Ag", "4c", 0, 0.5, 0], ["Ag", "4e", 0, 0, 0.2668], ["Hf", "2a", 0, 0, 0], ["Se", "8i", 0.2349, 0.2349, 0.125]], "relaxed_in": "r²SCAN+rVV10", "starting_structure": "a calculated one from the Alexandria database"}, "ground_state": {"method": "r²SCAN+rVV10", "program": "dft", "energy_above_hull_meV_per_atom": 95, "magnetic_order": "none"}, "notes_on_the_results": {"notes": ["Where the asymmetry is near 1, Vzz's sign and axis say little."]}, "run_times": {"this_property": ["r²SCAN+rVV10 single point with electric field gradients (9 atoms, 200 k-points): 25 s on 4 vCPUs (AMD EPYC)."]}}